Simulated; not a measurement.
{"formula": "In", "space_group": "I4/mmm", "property": "relaxed structure and ground state", "method": {"name": "optB88-vdW", "program": "VASP 6.6.1", "in_general": "The crystal is relaxed with density functional theory in VASP, a plane-wave PAW code, using optB88-vdW, a nonlocal van der Waals functional, with spin. DFT starts from a learned potential's guess (PET-MAD or PET-OMat) where that lies near the starting structure, and from the starting structure too where the guess goes far. A few collinear magnetic orders are tried wherever a moment survives, and the relaxation keeps the starting symmetry unless such an order lowers it. All this is at 0 K, for perfectly ordered crystals, without zero-point energy, spin–orbit coupling or a Hubbard U. VASP gives the energies, forces and stresses, and our own optimiser moves the atoms and the cell, with the stress corrected for the finite cutoff."}, "structure": {"cell": {"a": 3.313, "c": 5.024}, "sites": [["In", "2a", 0, 0, 0]], "relaxed_in": "optB88-vdW", "starting_structure": "a measured one from the Crystallography Open Database", "before_relaxation": {"space_group": "I4/mmm", "cell": {"a": 3.251, "c": 4.947}, "sites": [["In", "2a", 0, 0, 0]]}}, "values": {"volume_Å3_per_atom": 27.57, "density_g_per_cm3": 6.92, "formation_energy_eV_per_atom": 0.0, "band_gap_eV": 0.0, "magnetic_order": "none"}, "measured": ["Measured at an unlisted temperature: a = 3.251 Å and c = 4.947 Å (Moshopoulou et al., Acta Crystallographica B, 2006; COD 2100456). The relaxed volume is 5.5% larger."], "notes_on_the_results": {"notes": ["Relaxed In: space group I4/mmm, 1 atom in the primitive cell, 27.57 Å³ per atom, 6.92 g/cm³", "Neighbours: In has 12 In (4 at 3.31 and 8 at 3.43 Å) [cuboctahedron].", "Formation energy: 0.000 eV per atom, from tetragonal In (space group I4/mmm).", "Magnetism: no moments survive from a start with parallel spins.", "Band gap (optB88-vdW): none, so it is a metal. The density of states at the Fermi level, averaged over about 0.1 eV, is 0.45 per eV per atom."]}, "run_times": {"this_calculation": ["VASP, optB88-vdW single point (1 atom, 200 k-points, spin-polarised, light settings): 11 s on 16 vCPUs (AMD EPYC).", "The learned potential PET-OMat, finite-difference Hessian to precondition DFT's relaxation, 2 runs (1 atom): 9 s each on 4 vCPUs (AMD EPYC).", "VASP, optB88-vdW relaxation, 2 runs (1 atom, 6 steps): 78 s (3,888 k-points) and 80 s (2,000 k-points) on 16 vCPUs.", "VASP, optB88-vdW single point with band energies (1 atom, 12×12×12 k-mesh, bands at 349 k-points): 23 s on 16 vCPUs (Intel Xeon).", "Together these used 52 vCPU-minutes."]}}